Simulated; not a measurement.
{"formula": "LiErSn", "space_group": "P6_3mc", "property": "Mössbauer parameters", "of": {"nucleus": "119Sn"}, "method": {"name": "r²SCAN", "program": "our DFT code", "known_error": "In our tests its isomer shifts missed 27 measured ones by 0.12 mm/s on average, and its splittings were typically a quarter off, and too large for tin(II)."}, "notes": ["The parameters are for atoms at rest. Velocities are for the γ ray of 23.87 keV. The splitting has the sign of eQVzz, for the excited level's tabulated quadrupole moment Q of −132 mb (Stone, IAEA, INDC(NDS)-0833, 2021). A site's number counts its element's sites in the structure's order.", "The isomer shift is against CaSnO₃ or SnO₂, from the density at the nucleus by a straight line that is fitted to the measured shifts of 27 sites. How well it ranks similar crystals hasn't been tested. Any hyperfine field from the 4f moments of Er is left out.", "Spin–orbit coupling is left out, which can move the gradients at and beside Sn. In our tests it moved some heavy elements' by next to nothing, and Bi's in Bi₂Se₃ by over half.", "The remaining notes are on the crystal's structure and ground state.", "Er is calculated as trivalent, with its 4f electrons held in the core, so their moment and levels are left out. Its PAW file is pslibrary's, regenerated with an added f projector that was set by agreement with VASP.", "The ground state's values with spin–orbit coupling are our DFT code's without it, plus the changes that VASP finds in r²SCAN, since our DFT code can't add it with our PAW files that hold 4f electrons in the core."], "values": {"sites": {"Sn1": {"isomer_shift_mm_per_s": 1.73, "quadrupole_splitting_mm_per_s": -0.28, "Vzz_1e21_V_per_m2": 3.36, "asymmetry": 0, "Vzz_axis": "along c"}, "Sn2": {"isomer_shift_mm_per_s": 1.73, "quadrupole_splitting_mm_per_s": -0.47, "Vzz_1e21_V_per_m2": 5.65, "asymmetry": 0.23, "Vzz_axis": "at 60° to its shortest bond (to Li)"}}, "mean_isomer_shift_mm_per_s": 1.73}, "structure": {"cell": {"a": 9.275, "c": 7.241}, "sites": [["Li", "2b", "1/3", "2/3", 0], ["Li", "6c", 0.1668, 0.8332, 0.3854], ["Er", "2a", 0, 0, 0.1755], ["Er", "6c", 0.4886, 0.5114, 0.6815], ["Sn", "2b", "1/3", "2/3", 0.417], ["Sn", "6c", 0.1667, 0.8333, 0.9445]], "relaxed_in": "r²SCAN", "starting_structure": "a calculated one from the Materials Project"}, "ground_state": {"method": "r²SCAN", "program": "our DFT code", "energy_above_hull_meV_per_atom": 0, "magnetic_order_without_4f_moments": "none"}, "notes_on_the_results": {"notes": ["By Löwdin's projections, Sn1's valence shell holds 1.36 s and 3.64 p electrons, of which the p orbital along the axis of Vzz holds 1.20 electrons, and the two across it 1.22 each on average; Sn2's valence shell holds 1.37 s and 3.60 p electrons, of which the p orbital along the axis of Vzz holds 1.17 electrons, and the two across it 1.22 each on average. These counts move charge from anions to cations, so they compare only between sites with like neighbours, and to about 0.03 electron. In our tests an imbalance of under 0.2 electron followed the gradient poorly. In a few test crystals an s electron was worth about +3.6 mm/s of shift, and a p electron −0.4."]}, "run_times": {"this_property": ["Our DFT code, r²SCAN single point with electric field gradients, 2 runs (24 atoms): 24 s (189 k-points) and 32 s (441 k-points) on 16 vCPUs (AMD EPYC).", "Our DFT code, r²SCAN single point (24 atoms, 189 k-points): 28 s on 16 vCPUs (AMD EPYC).", "Together these used 22 vCPU-minutes."]}}